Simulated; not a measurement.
{"formula": "Ag3In(AsO4)2", "space_group": "C2/m", "property": "elastic stiffness", "method": {"name": "r²SCAN, from the stresses under strains of about 1% with the atoms relaxed, at 0 K", "program": "dft", "known_error": "In our tests of r²SCAN on semiconductors and insulators without moments, the bulk modulus was typically 6% from the measured one (167 crystals), and the shear modulus 4%, mostly too high (57)."}, "notes": ["The constants are the independent ones, in Voigt's notation, with x along a and y in the plane of a and b.", "The first three moduli are a polycrystal's, as Hill's means of Reuss's and Voigt's bounds, and they give the sound speeds and the Debye temperature. The hydrostatic bulk modulus is a single crystal's, in the limit of zero pressure. The minimum conductivity is Cahill's estimate of what vibrations alone would carry in the same solid fully disordered, at high temperature, and isn't the crystal's.", "An elastically stable crystal can still have unstable vibrations.", "The remaining notes are on the crystal's structure and ground state.", "r²SCAN puts Cu's and Ag's filled d levels too high, so such a compound's gap is typically 0.8 to 1.5 eV too narrow, and can close."], "caution": "Some of these results are doubtful; see the notes after them.", "values": {"bulk_modulus_GPa": 98.0, "shear_modulus_GPa": 18.7, "young_modulus_GPa": 52.7, "poisson_ratio": 0.41, "elastically_stable": true, "elastic_constants_GPa": {"C11": 148, "C12": 65.7, "C13": 94.6, "C22": 153, "C23": 66.8, "C33": 140, "C44": 13.8, "C55": 18.1, "C66": 15.5, "C15": 10.1, "C25": 8.5, "C35": 2.2, "C46": 9.8}, "density_g_per_cm3": 6.31, "hydrostatic_bulk_modulus_GPa": 96.4, "bulk_modulus_bounds_GPa": [96.4, 99.5], "shear_modulus_bounds_GPa": [13.6, 23.8], "universal_anisotropy_index": 3.8, "bulk_over_shear_modulus": 5.25, "young_moduli_along_x_y_z_GPa": [78.1, 114, 73.5], "linear_compressibilities_along_x_y_z_per_TPa": [3.28, 4.02, 3.07], "longitudinal_sound_speed_km_per_s": 4.41, "transverse_sound_speed_km_per_s": 1.72, "mean_sound_speed_km_per_s": 1.95, "debye_temperature_K": 244, "minimum_lattice_thermal_conductivity_W_per_m_K": 0.77}, "structure": {"cell": {"a": 9.048, "b": 5.743, "c": 7.259, "beta": 92.7}, "sites": [["Ag", "2a", 0, 0, 0], ["Ag", "4i", 0.3215, 0, 0.8123], ["In", "2c", 0, 0, 0.5], ["As", "4i", 0.3443, 0, 0.2963], ["O", "4i", 0.2388, 0, 0.4816], ["O", "4i", 0.2386, 0, 0.1002], ["O", "8j", 0.0391, 0.2657, 0.7072]], "relaxed_in": "r²SCAN", "starting_structure": "a calculated one, made by putting other elements into a structure from the Materials Project or the Crystallography Open Database and relaxing it with the learned potential PET-OMat"}, "ground_state": {"method": "r²SCAN", "program": "dft", "energy_above_hull_meV_per_atom": 10, "magnetic_order": "none"}, "notes_on_the_results": {"notes": ["The crystal is so anisotropic that its polycrystal's shear modulus, and what follows from that, is only a rough guide."]}, "run_times": {"this_property": ["r²SCAN relaxation in a fixed cell for the elastic constants, 9 runs (14 atoms, 288 k-points): from 16 s (2 steps) to 56 s (6 steps) on 16 vCPUs (AMD EPYC), summing to 5.7 min.", "r²SCAN single point for the elastic constants (14 atoms, 288 k-points): 16 s on 16 vCPUs (AMD EPYC).", "Together these used 95 vCPU-minutes."]}}